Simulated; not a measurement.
{"reaction": "AsCl2Br → AsCl2 + Br", "what": "Loss of Br from bromodichloroarsine as a radical, in the gas", "about": "Each species is calculated as one uncharged molecule in vacuum, in its lowest form found, whatever its form in a real solid, liquid or vapour. Molecules are chosen to fill series, and some have never been made.", "series": ["Loss of Br from MCl2Br as a radical, in the gas", "Loss of X from AsCl2X as a radical, in the gas", "Loss of Br from AsBrZ2 as a radical, in the gas"], "method": {"program": "The DFT code, in Gaussian basis sets, with all electrons and scalar relativity (X2C).", "structures": "Shapes, conformers and spins were searched with the learned potential OrbMol-v2. The lowest few of each spin were then relaxed in PBE0-D3(BJ), which also gave the harmonic vibrations. That used x2c-TZVPPall on C and H, and the energies' basis on other atoms.", "energies": "Single points on those structures, each with a search for lower electronic states, in x2c-TZVPPall (quadruple zeta from K on) with added diffuse functions, and with no counterpoise correction. Open shells are unrestricted, and so is a singlet where that lowers it. Each species has the spin that is lowest in ωB97M-V, which is the main method. ωB97M(2) is a double hybrid.", "CCSD(T)": "On restricted Hartree–Fock orbitals, in x2c-TZVPPall, plus MP2's change on going to x2c-QZVPPall with added diffuse functions. Hf to Hg instead have cc-pwCVTZ-PP and cc-pwCVQZ-PP, with core potentials. The valence is correlated, with any shells just under it, and the rest is frozen. It isn't extrapolated to a complete basis.", "thermal_terms": "An ideal gas at 1 bar, of rigid rotors with PBE0-D3(BJ)'s unscaled harmonic vibrations. The entropy of modes under about 100 cm⁻¹ is damped by Grimme's formula. Only one conformer counts, so entropies and free energies of floppy molecules are rough. All the methods share these terms, and the spin–orbit shift.", "charges_and_bond_orders": "Intrinsic charges and spin populations come from the DFT code's own form of intrinsic atomic orbitals, and bond orders are Wiberg–Mayer indices in similar orbitals.", "spin_orbit_coupling": "Only degenerate radicals' first-order lowering is counted, from their PBE0 orbitals, or for a free atom from the DFT code's built-in PBE atom."}, "check_against_measurements": "On 36 measured main-group bond enthalpies (nearly all to H, halogens or alkyls, and none of them to Ga or In), ωB97M-V is off by a mean of 10 kJ/mol (3.1%), and passes the marks that were set beforehand. Its changes between like molecules are 18% off, and 40 of the 40 clear ones have the right sign. The other methods' mean errors are PBE0-D3(BJ) 4.7% on 39, r²SCAN-D4 5.4% on 39, ωB97M(2) 3.3%, CCSD(T) 3.3% on 38. Cases that the two ωB97M functionals were probably fitted to don't count for those.", "check_of_the_search": "Of 139 random reactions that were searched again, with 2.5 times the effort and other random starts, 0 of 263 species and 2 of 32 saddles came out over 4 kJ/mol lower. The largest fall in a barrier was 41 kJ/mol (13%). The reaction enthalpies moved by a mean of 0.1 kJ/mol (0.04%). That leaves out 1 whose repeat hadn't ended.", "products_less_reactants": {"enthalpy_at_298_K_kJ_per_mol": {"ωB97M-V": 238.4, "PBE0-D3(BJ)": 252.3, "r²SCAN-D4": 254.1, "ωB97M(2)": 250.5, "CCSD(T)": 244.3}, "agreement": "The 5 values agree on its sign. They span 16 kJ/mol, or 7% of ωB97M-V's.", "its_parts_kJ_per_mol": {"ωB97M-V electronic energy": 255.6, "spin–orbit shift": -15.4, "PBE0-D3(BJ) zero-point energy": -3.2, "heating to 298 K": 1.5}, "PBE0-D3(BJ)_entropy_at_298_K_J_per_mol_K": 128, "ωB97M-V_Gibbs_energy_at_1_bar_kJ_per_mol": {"298 K": 200, "500 K": 174, "700 K": 148}, "D3(BJ)_dispersion's_part_of_PBE0's_value_kJ_per_mol": 7.6}, "the_broken_bond_in_PBE0-D3(BJ)": {"ligand": "Br", "distances_Å": {"As–Br": 2.329}, "bond_order": 0.96, "relaxed_force_constant_N_per_m": 189, "ligand's_intrinsic_charge_e": -0.21, "ligand's_Bader_charge_e": -0.36, "electronic_energy_to_part_the_unrelaxed_fragments_kJ_per_mol": 269, "their_relaxation_afterwards_kJ_per_mol": {"the rest": 0, "the ligand": 0}}, "ceilings_on_the_rate": {"method": "A rough ceiling, as no path was searched: the equilibrium constant, times the rate at which the two products would rejoin if every collision of hard spheres 5 Å across did so, and at most kT/h. A barrier to rejoining, a change of spin or the need to line up makes the real rate lower, perhaps by powers of ten. It's the forward rate alone, in the high-pressure limit, so a small molecule at a reactor's pressure can be far slower, and a surface far faster. The rates aren't checked against measurements, and an error of 10 kJ/mol changes one 8-fold at 300 °C. The methods share their entropies, whose error can be tenfold too, and isn't in the spread.", "200 °C": {"log10_of_the_rate_per_s": {"ωB97M-V": -9.9, "PBE0-D3(BJ)": -11.4, "r²SCAN-D4": -11.6, "ωB97M(2)": -11.2, "CCSD(T)": -10.5}, "spread_across_methods_in_powers_of_ten": 1.7, "in_ωB97M-V": {"set_by": "the products' parting", "ΔH_kJ_per_mol": 238, "log10_of_the_prefactor_of_exp(−ΔH/RT)_per_s": 16.4}}, "300 °C": {"log10_of_the_rate_per_s": {"ωB97M-V": -5.3, "PBE0-D3(BJ)": -6.6, "r²SCAN-D4": -6.7, "ωB97M(2)": -6.4, "CCSD(T)": -5.8}, "spread_across_methods_in_powers_of_ten": 1.4, "in_ωB97M-V": {"set_by": "the products' parting", "ΔH_kJ_per_mol": 238, "log10_of_the_prefactor_of_exp(−ΔH/RT)_per_s": 16.3}}, "400 °C": {"log10_of_the_rate_per_s": {"ωB97M-V": -2.1, "PBE0-D3(BJ)": -3.2, "r²SCAN-D4": -3.3, "ωB97M(2)": -3.1, "CCSD(T)": -2.6}, "spread_across_methods_in_powers_of_ten": 1.2, "in_ωB97M-V": {"set_by": "the products' parting", "ΔH_kJ_per_mol": 237, "log10_of_the_prefactor_of_exp(−ΔH/RT)_per_s": 16.3}}}, "species": [{"species": "AsCl2Br", "name": "bromodichloroarsine", "formula": "AsBrCl2", "spin": "singlet", "starts_relaxed": {"by the learned potential": 16, "by DFT, until clearly higher": 3}, "in_PBE0-D3(BJ)": {"bonds_to_the_centre": [{"ligand": "Cl", "count": 2, "distances_Å": {"As–Cl": 2.17}, "bond_order": 0.92, "relaxed_force_constant_N_per_m": 224, "ligand's_intrinsic_charge_e": -0.27}, {"ligand": "Br", "count": 1, "distances_Å": {"As–Br": 2.329}, "bond_order": 0.96, "relaxed_force_constant_N_per_m": 189, "ligand's_intrinsic_charge_e": -0.21}], "angles_degrees": {"Br–As–Cl": [100], "Cl–As–Cl": [99]}, "centre's_charge_e": {"intrinsic": 0.75, "Bader": 1.28}, "dipole_moment_D": 1.43, "highest_filled_level_eV": -8.43, "orbital_gap_eV": 6.25, "zero_point_energy_kJ_per_mol": 9.1, "entropy_at_298_K_J_per_mol_K": 347, "strongest_harmonic_infrared_bands_[cm⁻¹,km/mol]": [[174, 1], [294, 46], [391, 89], [410, 43]], "atoms_Å": "As 0.000 0.000 0.000; Cl 1.837 1.107 0.329; Cl -0.803 1.136 -1.665; Br 0.844 -1.844 -1.145"}}, {"species": "AsCl2", "name": "arsenic dichloride", "formula": "AsCl2", "spin": "doublet", "⟨S²⟩_in_ωB97M-V": 0.753, "starts_relaxed": {"by the learned potential": 8, "by DFT, until clearly higher": 3}, "in_PBE0-D3(BJ)": {"bonds_to_the_centre": [{"ligand": "Cl", "count": 2, "distances_Å": {"As–Cl": 2.158}, "bond_order": 1.02, "relaxed_force_constant_N_per_m": 240, "ligand's_intrinsic_charge_e": -0.25}], "angles_degrees": {"Cl–As–Cl": [101]}, "centre's_charge_e": {"intrinsic": 0.51, "Bader": 0.94}, "centre's_intrinsic_spin_population": 0.87, "dipole_moment_D": 1.55, "highest_filled_level_eV": -6.62, "orbital_gap_eV": 3.27, "zero_point_energy_kJ_per_mol": 5.9, "entropy_at_298_K_J_per_mol_K": 300, "strongest_harmonic_infrared_bands_[cm⁻¹,km/mol]": [[161, 1], [402, 94], [425, 27]], "atoms_Å": "As 0.000 0.000 0.000; Cl -0.636 -0.340 2.035; Cl 1.791 -1.202 -0.069"}}, {"species": "Br", "name": "bromine atom", "formula": "Br", "smiles": "[Br]", "spin": "doublet", "⟨S²⟩_in_ωB97M-V": 0.752}], "run_times": ["search over shapes, conformers and spins, with the learned potential OrbMol-v2, 2 runs (3 to 4 atoms): 11 to 16 s each on 4 vCPUs (AMD EPYC).", "PBE0-D3(BJ) relaxations and vibrations, in the DFT code, 3 runs (1 to 4 atoms): 7 to 145 s each on 4 vCPUs (AMD EPYC, Intel Xeon).", "single points in four functionals, with PBE0's charges and bond orders, in the DFT code, 3 runs (1 to 4 atoms): 12 to 52 s each on 4 vCPUs (AMD EPYC, Intel Xeon).", "CCSD(T) in a triple-zeta basis, and MP2 in a quadruple-zeta one, in the DFT code (4 atoms): 26 s on 8 vCPUs (AMD EPYC).", "CCSD(T) in a triple-zeta basis, and MP2 in a quadruple-zeta one, in the DFT code, 2 runs (1 to 3 atoms): 4 to 23 s each on 4 vCPUs (AMD EPYC).", "PBE0-D3(BJ) single points of the two unrelaxed fragments, in the DFT code (3 atoms): 5 s on 4 vCPUs (AMD EPYC)."]}